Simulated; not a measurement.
{"formula": "BaTi(BO3)2", "space_group": "R-3", "property": "lattice thermal conductivity", "of": {"temperature_K": 300}, "method": {"name": "the phonons' Boltzmann equation with three-phonon, four-phonon and isotope scattering, and wave-like tunnelling between branches, on forces from r²SCAN", "program": "The DFT code, phono3py 4.13 and FourPhonon 1.3, with our own scripts for the force constants", "known_error": "In our test of r²SCAN near 300 K on 7 crystals with such strongly damped phonons, it was typically a factor of 1.4 from the measured value, and mostly too low."}, "notes": ["The conductivity is a mean over directions, for the perfect lattice as it is at 0 K, whether or not that survives to this temperature.", "The force constants were fitted to the forces in 142 randomly displaced supercells, with Born charges found by perturbation theory with r²SCAN.", "The strongest bonds set the cubic forces' share, which says little of a loosely held atom.", "The carriers' medians are weighted by the heat that each mode carries, and that of the free path needn't be the product of the other two. These medians follow whichever modes still carry the heat, so more scattering can raise them.", "The carriers' speed along a direction is only its part that way, and the figures that name no direction are of the mean.", "Branches are counted from the lowest at each wavevector.", "The phonons' mesh has 1,089 wavevectors, and a listed mode's share of the heat is that of all its equivalent wavevectors together. The modes nearest Γ also stand for the longer waves that the mesh misses, so their shares, and those of the lowest frequencies, depend on the mesh. The four-phonon rates are sampled at random, so the lifetime and share of a mode that is scattered mostly that way can be far off.", "Tunnelling between branches is in the conductivity, and is left out of the shares of the heat and of the medians.", "The grains' walls are taken to scatter every phonon. The values by axis within one grain have the bulk crystal's tunnelling.", "Wavevectors q are in the reciprocal axes of the conventional cell.", "The remaining notes are on the crystal's structure and ground state.", "The gap in r²SCAN is typically 20 to 30% too narrow, by our tests."], "caution": "Some of these results are doubtful; see the notes after them.", "structure": {"cell": {"a": 5.039, "c": 16.418}, "sites": [["Ba", "3a", 0, 0, 0], ["Ti", "3b", 0, 0, 0.5], ["B", "6c", 0, 0, 0.2339], ["O", "18f", 0.0239, 0.4671, 0.9035]], "relaxed_in": "r²SCAN", "starting_structure": "a measured one from the Crystallography Open Database"}, "values": {"conductivity_W_per_m_K": 2.6, "conductivity_by_axis_W_per_m_K": {"a": 3.5, "b": 3.5, "c": 0.93}, "isotopically_pure_conductivity_W_per_m_K": 2.7, "conductivity_in_100_nm_grains_W_per_m_K": 2.4, "conductivity_by_axis_within_one_100_nm_grain_W_per_m_K": {"a": 3.2, "b": 3.2, "c": 0.82}, "frequency_below_which_heat_is_carried_in_100_nm_grains_cm-1": {"50%": 162, "90%": 378}, "percent_of_heat_by_the_lowest_three_branches_in_100_nm_grains": 35, "lattice_thermal_diffusivity_mm2_per_s": 1.2, "isochoric_heat_capacity_MJ_per_m3_K": 2.23, "heat_carriers": {"median_free_path_nm": 2.1, "median_speed_km_per_s": 3.1, "median_lifetime_ps": 0.68, "percent_of_heat_capacity_that_carries_half_the_heat": 7.9}, "heat_carriers_along_the_best_direction": {"median_speed_km_per_s": 2.6, "median_lifetime_ps": 0.66, "percent_of_heat_capacity_that_carries_half_the_heat": 4.3}, "heat_carriers_along_the_worst_direction": {"median_speed_km_per_s": 1.4, "median_lifetime_ps": 1.6, "percent_of_heat_capacity_that_carries_half_the_heat": 1.2}, "frequency_below_which_heat_is_carried_cm-1": {"50%": 137, "90%": 365}, "percent_of_heat_by_frequency_cm-1": {"0 to 50": 21, "50 to 100": 23, "100 to 150": 9, "150 to 200": 11, "200 to 250": 9, "250 to 300": 10, "300 to 350": 6, "350 to 400": 4, "400 to 450": 3, "over 450": 4}, "percent_of_heat_by_branch": {"1": 12, "2": 18, "3": 12, "4": 3, "5": 4, "6": 3, "7 to 30": 48}, "modes_that_carry_the_most_heat": [{"branch": 2, "at": "q = (1/11, 0, 0)", "equivalent_wavevectors": 6, "frequency_cm-1": 33, "speed_km_per_s": 4.2, "lifetime_ps": 20, "percent_of_heat": 5.5}, {"branch": 3, "at": "q = (1/11, 0, 0)", "equivalent_wavevectors": 6, "frequency_cm-1": 55, "speed_km_per_s": 6.9, "lifetime_ps": 6.2, "percent_of_heat": 4.8}, {"branch": 2, "at": "q = (1/11, 0, 1/3)", "equivalent_wavevectors": 6, "frequency_cm-1": 32, "speed_km_per_s": 3.7, "lifetime_ps": 14, "percent_of_heat": 2.6}, {"branch": 2, "at": "q = (0, 1/11, 1/3)", "equivalent_wavevectors": 6, "frequency_cm-1": 39, "speed_km_per_s": 4.1, "lifetime_ps": 9.6, "percent_of_heat": 2.4}, {"branch": 3, "at": "q = (0, 1/11, 1/3)", "equivalent_wavevectors": 6, "frequency_cm-1": 56, "speed_km_per_s": 5.6, "lifetime_ps": 4.2, "percent_of_heat": 1.9}, {"branch": 3, "at": "q = (1/11, 0, 1/3)", "equivalent_wavevectors": 6, "frequency_cm-1": 61, "speed_km_per_s": 5.9, "lifetime_ps": 3.6, "percent_of_heat": 1.8}, {"branch": 3, "at": "q = (0, 0, 1/3)", "equivalent_wavevectors": 2, "frequency_cm-1": 30, "speed_km_per_s": 4.3, "lifetime_ps": 14, "percent_of_heat": 1.4}, {"branch": 1, "at": "q = (1/11, 0, 0)", "equivalent_wavevectors": 6, "frequency_cm-1": 17, "speed_km_per_s": 2.4, "lifetime_ps": 13, "percent_of_heat": 1.2}], "heat_capacity_weighted_anharmonic_linewidth_percent_of_frequency": 5.1, "cubic_forces_at_classical_thermal_displacements_percent_of_harmonic": 14, "four_phonon_percent_of_heat_carrying_phonons_scattering": 24, "tunnelling_percent_of_conductivity": 19}, "ground_state": {"method": "r²SCAN", "program": "dft", "energy_above_hull_meV_per_atom": 0, "magnetic_order": "none"}, "notes_on_the_results": {"notes": ["The conductivity would be 36% higher without four-phonon scattering, and 3% lower in the relaxation-time approximation.", "Our own correction for the longest sound waves, which phono3py's mesh samples poorly, gives 8% of the conductivity.", "Tunnelling isn't calculated again for the mean values without four-phonon scattering, with one isotope of each element and in grains, but is held at 0.49 W/(m K).", "By the fitted force constants, the lowest optical mode at Γ is 88 cm⁻¹, moving the atoms mostly along c, with 47% of its kinetic energy on Ba and 44% on O; and the lowest mode of the waves that double the cell, at q = (0, 0, 3/2), is 38 cm⁻¹, with 54% of its kinetic energy on Ba and 42% on O. Under 40 cm⁻¹ the fit can be off by tens of cm⁻¹, and can hide a weak instability.", "At 300 K its phonons are strongly damped. Heat then also shifts their frequencies, which is left out, and can change the value by a third or more.", "A separate calculation of its harmonic spectrum, by frozen waves, found no imaginary mode at its own wavevectors."]}, "run_times": {"this_property": ["Drawing of randomly displaced supercells: 1 s on 4 vCPUs (AMD EPYC).", "r²SCAN single point, 144 runs: from 7 s (30 atoms, 2×2×2 k-mesh) to 25 s (50 atoms, 6 k-points) on 4 vCPUs (AMD EPYC), summing to 33 min.", "r²SCAN single point, 2 runs (50 atoms, 12 k-points): 9 to 10 s each on 16 vCPUs (AMD EPYC).", "r²SCAN DFPT permittivity and Born charges with their ground state (10 atoms, 162 k-points, further k-points of its own for the field's response): 6 s on 16 vCPUs (AMD EPYC).", "phono3py and FourPhonon, phonon Boltzmann transport with three-phonon scattering and randomly sampled four-phonon processes, after a fit of force constants to given forces (10 atoms, 1,089 three-phonon q-points): 3.1 min on 16 vCPUs (AMD EPYC).", "Together these used 3.2 vCPU-hours."]}}